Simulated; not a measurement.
{"formula": "C11H16Ag4I4N4", "space_group": "P2/c", "property": "band gap", "method": {"name": "HSE06, without phonons or spin–orbit coupling, but for the values that name the coupling", "program": "dft", "known_error": "In our tests on 80 compounds of Cu or Ag, HSE06 missed the measured gap by 0.35 eV on average, and was usually too narrow."}, "notes": ["The change that spin–orbit coupling makes to the gap is from HSE06 made self-consistent with it.", "HSE06's band edges weren't searched for again with the coupling, so its gap with that may really be narrower."], "caution": "The crystal's structure or ground state is in some doubt; see the notes after the results.", "structure": {"cell": {"a": 12.886, "b": 4.441, "c": 21.128, "beta": 119.49}, "sites": [["Ag", "4g", 0.3494, 0.0126, 0.1075], ["Ag", "4g", 0.3629, 0.4729, 0.7035], ["C", "2e", 0, 0.7615, 0.25], ["C", "4g", 0.087, 0.4347, 0.8129], ["C", "4g", 0.1031, 0.4313, 0.9634], ["C", "4g", 0.1795, 0.2562, 0.9427], ["C", "4g", 0.2558, 0.0693, 0.8771], ["C", "4g", 0.3155, 0.0438, 0.446], ["N", "4g", 0.1696, 0.2581, 0.8755], ["N", "4g", 0.2675, 0.0732, 0.9861], ["H", "4g", 0.0086, 0.3807, 0.9282], ["H", "4g", 0.049, 0.0942, 0.7319], ["H", "4g", 0.0394, 0.4144, 0.3306], ["H", "4g", 0.127, 0.3731, 0.0191], ["H", "4g", 0.1158, 0.3264, 0.4612], ["H", "4g", 0.139, 0.4256, 0.296], ["H", "4g", 0.2668, 0.0376, 0.8302], ["H", "4g", 0.3894, 0.1992, 0.4692], ["I", "4g", 0.1971, 0.0329, 0.1669], ["I", "4g", 0.4847, 0.4796, 0.8599]], "relaxed_in": "r²SCAN+rVV10", "starting_structure": "a measured one from the Crystallography Open Database"}, "values": {"band_gap_eV": 3.56, "gap_type": "direct", "valence_top_at": "Γ", "conduction_bottom_at": "Γ", "least_direct_gap_eV": 3.56, "band_gap_with_spin_orbit_eV": 3.39, "least_direct_gap_with_spin_orbit_eV": 3.39}, "ground_state": {"method": "r²SCAN+rVV10", "program": "dft", "energy_above_hull_meV_per_atom": 174, "band_gap_eV": 2.84, "band_gap_with_spin_orbit_eV": 2.7, "magnetic_order": "none"}, "notes_on_the_results": {"notes": ["The remaining notes are on the crystal's structure and ground state.", "The ground state's band edges weren't searched for again with spin–orbit coupling, so its gap with that may be too wide."]}, "run_times": {"this_property": ["HSE06 single point with band energies, 2 runs (78 atoms, 6 k-points): 57 s (bands at 1 k-point) and 1.7 min (bands at 7 k-points) on 32 vCPUs (Intel Xeon).", "HSE06+SOC single point with band energies (78 atoms, 6 k-points, bands at 1 k-point): 5.5 min on 32 vCPUs (Intel Xeon).", "Together these used 4.3 vCPU-hours."]}}